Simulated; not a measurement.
{"formula": "SrMnFeC2", "space_group": "I-4m2", "property": "magnetocrystalline anisotropy and orbital moments", "method": {"name": "r²SCAN with spin–orbit coupling, in the projected form, by second variation, summed by tetrahedra", "program": "dft", "known_error": "On 20 ferromagnetic metals in our tests, given their measured structures and orders, it had the measured easy direction for 16 and the anisotropy constant within a factor of two for 10, but another order can reverse its sign. r²SCAN has no unique form for spins that can tilt. On 60 random magnets with small cells, in the DFT code but with smearing, older PAW data and coarser k-meshes, the spin–orbit part in its multicollinear form, which we trust less, differed from the projected form's by a median of 21%, and had the other sign for 6. In the projected form, second variation came within 10% of self-consistent runs for 56 of the 58 of those that had both."}, "notes": ["In the calculated order, spins are opposed in all of the Fe–Mn pairs at 2.54 Å and in none of the Fe–Fe pairs at 3.59 Å. The real crystal's pattern can be another.", "The anisotropy is for 0 K, and includes the dipolar energy. We haven't tested the orbital moments against measurements.", "The remaining notes are on the crystal's structure and ground state.", "r²SCAN puts the magnetic metals Cr, Fe and Co too low in energy beside many of their compounds, so one that has been made can seem unstable, most of all where that element is among its competing phases.", "r²SCAN can give a metal moments that are too large, or that the real one lacks, and can choose the wrong order."], "values": {"anisotropy_constant_MJ_per_m3": 1.27, "anisotropy_energy_meV_per_magnetic_atom": 0.27, "easy_axis": "c", "direction_is_clear_of_the_k_point_error": true, "spin_magnetisation_T": 0.18, "orbital_moments_μB": {"spins along c": {"Mn": 0.002, "Fe": 0.008, "C": 0.002}, "spins along a": {"Mn": 0.006, "Fe": 0.039, "C": 0.0}}}, "structure": {"cell": {"a": 3.589, "c": 10.497}, "sites": [["Sr", "2a", 0, 0, 0], ["Mn", "2c", 0, 0.5, 0.25], ["Fe", "2d", 0, 0.5, 0.75], ["C", "4e", 0, 0, 0.3242]], "relaxed_in": "r²SCAN", "starting_structure": "a calculated one from the Alexandria database"}, "ground_state": {"method": "r²SCAN", "program": "dft", "energy_above_hull_meV_per_atom": 105, "magnetic_order": "ferrimagnetic"}, "notes_on_the_results": {"notes": ["Spin–orbit coupling is added to the collinear state by second variation. In r²SCAN the spin moments within atomic spheres are Sr 0.04, Mn 2.31, Fe −1.43, C −0.09 μB. The magnetic atoms are taken to be those of Mn and Fe.", "The easy axis is c. Spins at right angles to it, along a, cost 0.267 meV per magnetic atom more, so K = 1.27 MJ/m³, to within about 0.04 from the k-points and how they are summed.", "In meV per magnetic atom, the energy along a less that along c is made of +0.240 from spin–orbit coupling in second variation with smearing, +0.005 from removing the smearing and +0.022 from the dipolar fields between the atoms (without a sample's shape). Half the change in each element's spin–orbit energy is Sr +0.010, Mn +0.141, Fe +0.085, C +0.002. That splits what two elements cause together equally between them, and would add up to the first part if second order were exact.", "Orbital moments are means over a site's atoms, projected on orthogonalised (Löwdin) atomic orbitals, in second variation, and positive where parallel to the atom's spin.", "The anisotropy field 2|K|/M would be 17.9 T and the hardness 7.08, but no field, magnetic hardness or energy product is given as a value where μ₀M is under 0.2 T.", "The dipolar part is summed over the spin density of the run without spin–orbit coupling. It leaves out each atom's field on itself, taking an atom to be all the points that lie nearest to it. With touching spheres as the atoms, it would be +0.028 meV per magnetic atom, in place of +0.022.", "In its projected form, r²SCAN sees the spin density only along the direction that is being tested, so a tilt of the spins away from that direction has no exchange field.", "The finest k-mesh has 15,552 points. The directions' energies are summed on it by tetrahedra, which have no smearing but converge more slowly with the k-mesh. The density, the spin and orbital moments and the elements' shares have a Gaussian smearing of 0.1 eV. The PAW data and the cutoff, of 561 eV, are the defaults of the DFT code."]}, "run_times": {"this_property": ["r²SCAN single point (5 atoms, 576 k-points, spin-polarised): 10 s on 4 vCPUs (Intel Xeon).", "NumPy and SciPy, dipolar sum over the spin density: 2 s on 4 vCPUs (Intel Xeon).", "r²SCAN single point with force-theorem magnetic anisotropy, continued from the converged state, 2 runs (5 atoms, 576 k-points, spin-polarised): 78 s (4,608-point k-mesh for the non-self-consistent bands) and 2.8 min (15,552-point k-mesh for the non-self-consistent bands) on 4 vCPUs (Intel Xeon).", "Together these used 17 vCPU-minutes."]}}